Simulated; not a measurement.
{"step": "SiH2I2* → SiHI2* + H*", "face": "ZrSi₂(021)", "about": "Part of a network of reactions for the thermal atomic layer deposition of ZrSi2 on itself. The slab was cut from the crystal at rev-vdW-DF2's lattice (a = 3.698, b = 14.789, c = 3.674 Å), and is 8.9 Å thick, with its lowest 56% of atoms held and Si outermost. In rev-vdW-DF2 it had the lowest surface energy, by only 2.8%, of 36 endings of 9 low-index faces that aren't polar, each in its smallest cell, at chemical potentials midway between those of the film's equilibria with its two neighbouring solids. In rev-vdW-DF2's tests of this slab with Cl, CO and an adatom, a finer k-mesh than the energies' moved an energy of adsorption by up to 0.02 eV (1.3%), a wider cell (where the site was the same) by 0.03 eV (2.3%), and more held layers by 0.10 eV (7.1%), where the percentages are of those energies' mean size. By rev-vdW-DF2's static energies this ending would take up more Si even at the film's Si-poor limit, so a lone fragment here binds to a face that would probably be partly covered.", "method": "Plane-wave PAW DFT in our DFT code. rev-vdW-DF2 made the structures and vibrations, from starts that learned potentials proposed, and r²SCAN+rVV10, optB88-vdW and RPBE are single points on those structures. optB88-vdW is close kin to rev-vdW-DF2, so their agreement shows little, and RPBE has no dispersion, so it binds large fragments too weakly. A star marks what is adsorbed. Each fragment is alone in its cell on a clean face, where a film that grows is crowded and rough. Energies are electronic, with no zero-point energy unless they say so. The slab is Zr18Si36, with its lowest 30 atoms held, in a cell of 0.92 nm² by 25 Å, with a dipole correction. Its k-mesh is 2×2 shifted for structures and 3×3 for energies, which are extrapolated from a Gaussian smearing of 0.2 eV. Each energy had a search for lower electronic states. rev-vdW-DF2's also tested for a magnet, and the other methods have spin only where it found one. Wavenumbers are with the slab held still, so by the reduced mass the stretch of a bond to one of its atoms is too low, by up to about half where that atom is much the lighter. Reactants and products are each at their lowest found, and apart, from runs that aren't among those timed here. For a metal complex that any cycle doses, a whole silane, H2, O2, O3 and N2O, that is only among the forms in which it lands from the gas. Free molecules and solids were relaxed in rev-vdW-DF2 too, in cells and meshes of their own, and each method has one cutoff for them and the slab. Atoms count as bonded within 1.22 times the sum of their covalent radii plus 0.1 Å, and hollows of different stacking aren't told apart.", "search": "The learned potential PET-MAD began 36 scans and 80 guesses with the bonds half made, and refined the lowest. Another learned potential climbed from 32 copies of the lowest tops. DFT tried 2 of the lowest paths, and a lower one may exist. Moves between sites and conformers are taken to be faster than the step. One calculator jumped between all these structures, which is the likely cause of any warning on its trajectory's energy.", "known_errors": ["Against 15 barriers of small molecules on Ru, Rh, Ir and NiAl, derived from measurements (three are those of functionals that match molecular beams, one of them RPBE), the mean absolute error was 0.41 eV (46% of the mean size) in rev-vdW-DF2, 0.50 (55%) in r²SCAN+rVV10, 0.35 (39%) in optB88-vdW and 0.16 (18%) in RPBE. On average rev-vdW-DF2 put the 7 from the gas 0.56 eV (77%) too low, the 5 splittings on the surface 0.29 eV (31%) too low and the 3 recombinations 0.28 eV (22%) too high. In rev-vdW-DF2, 29 differences between them of over 0.2 eV (0.87 on average) were 58% off, and 86% had the right sign. So rev-vdW-DF2 missed our pass mark (0.2 eV and 25%, with differences under 50% off and 85% right in sign). RPBE met it. Trends between faces are barely tested. No measured case had a halogen, a precursor or a large ligand, or was on Mo or a silicide.", "A random 162 steps were searched again on PET-MAD alone, about three times as hard and from another seed. In rev-vdW-DF2 its top was over 0.1 eV lower (about 14% of a typical barrier) in 24, and that much higher in 11. Only 10 of the lower ones were converged saddles that lead to the products, and those were at most 0.5 eV lower.", "As a test of the program alone, VASP made r²SCAN+rVV10 single points on the same structures for 1099 steps of smaller fragments without spin. Its barriers differed from our DFT code's by a mean 0.004 eV (0.6% of their mean size), and by at most 0.03."], "outcome": "On the lowest proposed path DFT found no saddle, and its start relaxed straight to the products. The top is no stationary point: DFT relaxed it with its reacting coordinates held where PET-MAD's path was highest, and with springs on any other bond within the adsorbate that was about to part. Its distances from the slab were held too, as a first relaxation slid away from that point or was otherwise unsound.", "reaction_energy_eV": {"rev-vdW-DF2": -1.25, "r²SCAN+rVV10": -1.44, "optB88-vdW": -1.19, "RPBE": -1.29, "range": "0.25 eV, 19% of their mean size (0.25 eV without RPBE)", "signs": "agree"}, "in_rev-vdW-DF2": {"apart": {"SiH2I2*": "I to 1 Zr (×2)", "H*": "H to 1 Si and 1 Zr", "SiHI2*": "Si to 1 Si and 1 Zr; H to 1 Zr"}, "along_the_path": {"top": {"eV_against_the_top_on_the_structures_mesh": 0.0, "parting_Si2–H4_Å": 1.51, "bonded": "Si to 1 Zr; H to 1 Zr"}, "after": {"eV_against_the_top_on_the_structures_mesh": -1.7, "parting_Si2–H4_Å": 3.67, "bonded": "I to 1 Si and 1 Zr; Si to 2 Si and 2 Zr; H to 1 Si and 1 Zr"}}, "at_the_top": {"bonds_to_the_slab_Å": {"Si2–Zr(s)": [3.37], "H4–Zr(s)": [2.13]}, "own_bonds_Å": {"I1–Si2": 2.48, "Si2–H3": 1.49, "Si2–H4": 1.51, "Si2–I5": 2.46}, "bader_charge_e": -0.11, "bader_charges_e": {"I1": -0.47, "Si2": 2.15, "H3": -0.62, "H4": -0.68, "I5": -0.49}, "work_function_eV": {"clean": 4.95, "with_it": 4.77}, "d_band_centre_of_the_bonded_atoms_when_clean_eV": 1.31, "largest_move_of_a_slab_atom_Å": 0.11, "wavenumbers_cm-1": "11i 14 18 25 43 75 145 282 357 516 638 649 825 1946 2174", "structure_Å": "I1 0.00 0.00 2.74; Si2 0.83 2.29 2.30; H3 -0.25 3.29 2.51; H4 1.57 2.21 0.98; I5 2.73 2.81 3.77; Zr(s) 1.13 2.75 -1.03"}}, "notes": ["SiH2I2* is taken as it lands from the gas, with no full bond from its Si to the slab. A form with one may be much lower, and may be the one in which it lands on another face.", "Past the top further bonds part, to give SiHI* + H* + I*, so the path doesn't end at the equation's products, and any backward rate follows only from detailed balance.", "In RPBE the reactant lies above the free molecule at this structure, so that method's rates here mean little.", "In RPBE the top lies below the reactants or the products, so the barrier is only the rise to the higher of those."], "run_times": ["a search for a fragment's poses with the learned potential PET-MAD (59 atoms): 462 s on 16 vCPUs (AMD EPYC).", "a search for a step's saddles with the learned potential PET-MAD (59 atoms): 2,533 s on 16 vCPUs (Intel Xeon).", "rev-vdW-DF2 search for a saddle and its ends in our DFT code, with the learned potential PET-MAD choosing the steps, 2 runs (59 atoms): 442 to 464 s each on 16 vCPUs (AMD EPYC).", "rev-vdW-DF2 relaxation of a slab in our DFT code (54 atoms): 18 s on 16 vCPUs (AMD EPYC).", "rev-vdW-DF2 single point on a slab in our DFT code, with a search for lower electronic states, 3 runs (54 to 59 atoms): 11 to 237 s each on 16 vCPUs (AMD EPYC, Intel Xeon).", "r²SCAN+rVV10 single point on a slab in our DFT code, with a search for lower electronic states, 2 runs (54 to 59 atoms): 105 to 276 s each on 16 vCPUs (Intel Xeon).", "optB88-vdW single point on a slab in our DFT code, with a search for lower electronic states, 2 runs (54 to 59 atoms): 50 to 58 s each on 16 vCPUs (Intel Xeon).", "RPBE single point on a slab in our DFT code, with a search for lower electronic states, 2 runs (54 to 59 atoms): 16 to 37 s each on 16 vCPUs (AMD EPYC, Intel Xeon).", "searches for saddles and their ends with a learned potential, and not DFT (59 atoms): 25 s on one shared H100.", "rev-vdW-DF2 relaxation of a held top in our DFT code, with the learned potential PET-MAD choosing the steps (59 atoms): 74 s on 16 vCPUs (Intel Xeon).", "rev-vdW-DF2 force constants of an adsorbate by finite differences in our DFT code (59 atoms): 298 s on 16 vCPUs (Intel Xeon)."]}